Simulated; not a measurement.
{"formula": "V4Mo", "space_group": "R-3m", "property": "optical response and colour of a metal", "method": {"name": "r²SCAN", "program": "dft", "known_error": "In our tests on 21 metals, its reflectance near 633 nm missed the measured one by 4 percentage points in the median, but by 19 to 28 in copper, TiN and AuAl₂, and in an earlier test by 38 in VN."}, "notes": ["The spectrum is that of independent particles, without local fields or spin–orbit coupling. The free electrons' damping isn't calculated, but taken as 0.1 eV. The transitions between bands are smeared by 0.1 eV, and their lifetimes, which would smooth peaks and dips, are left out.", "A reflectance is a flat surface's at normal incidence, and the colour is that of its mirror reflection in daylight. They and ε are means over polarisations. The film is free-standing and has that mean ε, and the sunlight is AM1.5G. The sphere is far smaller than the wavelength, and a value for a range is a mean over photon energy. The dip is the lowest clear local minimum from 390 to 750 nm, and its place is only rough.", "These are the figures of the magnetic order that is given, and can change much with that order. The plasma energy and colour can be far off if the moments are false.", "The lowest plasmon is taken as the first energy at which ε₁ rises through zero with an ε₂ under 2, or under 5 if that zero is sharp. The strongest peak of energy loss can lie far higher. Over 8 eV ε₁ often grazes zero, so the plasmon can be many eV wide, and another zero could have counted. Its energy hasn't been tested against measurement."], "caution": "The crystal's structure or ground state is in some doubt; see the notes after the results.", "values": {"unscreened_plasma_energy_of_free_electrons_eV": 5.3, "least_unscreened_plasma_energy_over_polarisations_eV": 4.97, "polarisation_of_plasmon_and_onset": "none, as they are those of the mean ε", "lowest_plasmon_eV": 10.82, "interband_onset_eV": null, "reflectance_percent": {"450 nm": 54, "550 nm": 57, "633 nm": 58, "650 nm": 58}, "permittivity_at_633_nm": {"ε1": 0.19, "ε2": 26}, "dip_in_reflectance": {"wavelength_nm": 440, "reflectance_percent": 53}, "interband_ε2": {"0.5 eV": 121, "0.75 eV": 54, "1 eV": 28, "1.25 eV": 25, "1.5 eV": 26, "2 eV": 25, "3 eV": 23, "5 eV": 12}, "colour_CIELAB": {"L*": 80, "a*": -1, "b*": 3, "C*": 3}, "sunlight_absorbed_by_an_opaque_piece_percent": 35, "daylight_through_a_10_nm_film_percent": 17, "width_of_hyperbolic_range_eV": 0.0, "absorption_of_a_small_sphere_in_water_um2_per_um3": {"400 to 700 nm": 10, "700 to 1350 nm": 4.6}, "mean_interband_ε2_from_800_to_2500_nm": 43}, "structure": {"cell": {"a": 4.247, "c": 13.147}, "sites": [["V", "6c", 0, 0, 0.1954], ["V", "6c", 0, 0, 0.4004], ["Mo", "3a", 0, 0, 0]], "relaxed_in": "r²SCAN", "starting_structure": "a guess, made by putting other elements into another crystal's structure, and relaxing or resizing it with learned potentials"}, "ground_state": {"method": "r²SCAN", "program": "dft", "energy_above_hull_meV_per_atom": 6, "magnetic_order": "antiferromagnetic", "kind_of_order_is_decided_in_this_method": false}, "notes_on_the_results": {"notes": ["The free electrons' plasma energy is 5.30 eV (5.5 across c and 5.0 along c). The mean ε₁ first rises through zero at 1.93 eV, but with an ε₂ of 26 that is too damped to count as a plasmon. The lowest zero that is sharp, or has little loss, is the plasmon at 10.82 eV.", "Up to 8 eV, the mean ε₂ of the transitions between bands has local peaks of 28 at 3.8 eV and 5.3 at 7.4 eV. It is already over 1 at 0.3 eV, the lowest energy that is looked at, so no onset is given. A clear window, in which it stays under 1 just above the plasmon, is looked for only where the plasmon lies under 5 eV.", "At 633 nm, by axis, ε is 1.3 + 27i across c and −2.0 + 25i along c.", "The absorption of a small sphere of it in water has no strong, clear peak between 0.5 and 5 eV, but rises to 27 μm² per μm³ by 5 eV. The sphere's plasmon needs ε₁ near −3.5 and a small ε₂.", "From 1.69 eV to 2.06 eV, ε₁ is negative for one polarisation and positive for another, and that is the widest of several such stretches. But to count as hyperbolic it has to be larger in size than ε₂ in both, and no such range is 0.05 eV wide. Within that stretch it comes nearest at 2.00 eV, where ε is 1.4 + 26i across c and −1.3 + 24i along c.", "The remaining notes are on the crystal's structure and ground state.", "The magnetic order is undecided, since the lowest states are too close to rank with confidence. DFT often gives a metal weak moments that the real one lacks, so this one's may not be real."]}, "run_times": {"this_property": ["r²SCAN single point with independent-particle optics (10 atoms, 800 k-points, 93 empty bands, spin-polarised): 16 min on 16 vCPUs (AMD EPYC)."]}}